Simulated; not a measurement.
{"formula": "Zr3CoIr2ZnAl2", "space_group": "Amm2", "property": "magnetic ground state among collinear orders", "method": {"name": "r²SCAN", "program": "dft", "known_error": "On metals of V to Ni other than oxides and halides in our tests, it told rightly whether a magnet has a net moment or is an antiferromagnet in 82 of 96, made strong magnets' net moments 14% too large on average, and gave moments to 13 of 22 that have no magnetic order. Its competing phases and elements may have used any of our builds. Put on one zero, their energies agreed within 0.13 meV per atom in nine of ten, but about one magnetic run in fifty ended in another state."}, "notes": ["The moments are spins alone, and a site's is that within a sphere whose radius is about 0.4 of its atom's shortest bond.", "A label such as Zr2 counts that element's sites, in the structure's order.", "The values with spin–orbit coupling rest on a further run, with no atom moved and the spins started along c. All the others leave it out.", "r²SCAN puts the magnetic metals Cr, Fe and Co too low in energy beside many of their compounds, so one that has been made can seem unstable, most of all where that element is among its competing phases.", "Plain r²SCAN's moments in the antiferromagnetic metals that we tested were about right where the measured ones are large, but 1 to 2 μB too high where those are about 2 μB or less. Plain r²SCAN also gives moments, small or large, to many metals that have no magnetic order."], "caution": "Some of these results are doubtful; see the notes after them.", "values": {"magnetic_order": "antiferromagnetic", "kind_of_order_is_decided_in_this_method": false, "net_moment_μB_per_formula_unit": 0.0, "site_moments_μB": {"Zr2": [0.03, -0.03], "Co": [0.95, -0.95]}, "with_spin_orbit": {"sizes_of_spin_moments_μB": {"Co": 0.94}}, "without_it_on_the_same_k_points": {"sizes_of_spin_moments_μB": {"Co": 0.96}}, "list_of_orders": [{"order": "the ground state's order (spins opposed in none of the Co–Co pairs at 3.38 Å, half at 7.15 Å and all at 7.20 Å)", "energy_meV_per_magnetic_atom": -2.5}, {"order": "spins opposed in none of the Co–Co pairs at 3.38 Å, 1/4 at 7.15 Å and half at 7.20 Å", "energy_meV_per_magnetic_atom": -2.3}, {"order": "spins opposed in none of the Co–Co pairs at 3.38 Å, 3/4 at 7.15 Å and half at 7.20 Å", "energy_meV_per_magnetic_atom": -1.0}, {"order": "spins opposed in none of the Co–Co pairs at 3.38 Å, half at 7.15 Å and none at 7.20 Å", "energy_meV_per_magnetic_atom": -0.9}, {"order": "parallel spins", "energy_meV_per_magnetic_atom": 0}, {"order": "spins opposed in all of the Co–Co pairs at 3.38 Å, half at 7.15 Å and all at 7.20 Å (0.4 μB on Co)", "energy_meV_per_magnetic_atom": 106}]}, "structure": {"cell": {"a": 3.356, "b": 12.386, "c": 7.216}, "sites": [["Zr", "2a", 0, 0, 0], ["Zr", "4d", 0, 0.196, 0.3926], ["Co", "2a", 0, 0, 0.5969], ["Ir", "4e", 0.5, 0.1698, 0.0897], ["Zn", "2b", 0.5, 0, 0.3378], ["Al", "4e", 0.5, 0.1252, 0.7221]], "relaxed_in": "r²SCAN", "starting_structure": "a calculated one from the Open Quantum Materials Database"}, "ground_state": {"method": "r²SCAN", "program": "dft", "energy_above_hull_meV_per_atom": 63}, "notes_on_the_results": {"notes": ["By their coarse meshes of k-points, the list's energies can be several meV off.", "The magnetic order is undecided, since the lowest states are too close to rank with confidence. One of them has a net moment of 0.8 μB per formula unit, and the values are for another. Spins are parallel out to 6.71 Å, and opposed in half of the Co–Co pairs at 7.17 Å and in all at 7.22 Å. The spins form alternating (011) layers, 6.2 Å apart.", "This is the lowest state found from 12 collinear starts. The list's distances and energies, per Co, are from rougher runs with fewer k-points, on the structure relaxed from parallel spins. With the two compared states relaxed and with the full k-points, this state lies 3.3 meV per Co below parallel spins. The list leaves out further states, from −0.7 up."]}}